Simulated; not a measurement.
{"formula": "BiVO4", "space_group": "I4_1/a", "property": "the band gap in LAK, TASK, mTASK or HLE17, semilocal stand-ins for a hybrid", "method": {"name": "a meta-GGA made for gaps, starting from the crystal as relaxed in r²SCAN", "program": "VASP 6.6.1", "settings": {"functional": "LAK"}, "run_in": "LAK", "in_general": "Each meta-GGA is self-consistent on the ground state's structure and magnetic order, without spin–orbit coupling. In our tests against measured gaps, mean errors for s–p semiconductors and wide-gap insulators were: TASK +0.1 and −0.5 eV, mTASK +0.4 and +0.5, LAK −0.2 and −2.4, HLE17 −0.3 and −1.7, and r²SCAN −0.6 and −2.5. All were low for oxides with empty d shells, and TASK averaged −0.7 in oxides and fluorides. VASP gives the levels, and our own scripts find the band edges. Any check in GPAW calls Libxc through a wrapper of our own for LAK and HLE17, and makes some of its PAW files afresh."}, "values": {"band_gap_in_LAK_in_eV": 2.59, "excess_of_the_least_direct_gap_over_the_band_gap_in_LAK_in_eV": 0.07}, "structure": {"origin_choice": 2, "cell": {"a": 5.121, "c": 11.624}, "sites": [["Bi", "4a", 0, 0.25, 0.125], ["V", "4b", 0, 0.25, 0.625], ["O", "16f", 0.1391, -0.001, 0.2963]], "relaxed_in": "r²SCAN", "starting_structure": "a calculated one from the Materials Project"}, "notes_on_the_results": {"notes": ["Band gap in LAK, by VASP, on the structure that r²SCAN gave: 2.59 eV, indirect, from a point near k = (0.31, 0.36, 0) to a point near k = (0.09, 0.5, 0). The least direct gap is 2.66 eV, at a point near k = (0.11, 0.46, 0). Here k is in the reciprocal axes of the conventional cell.", "Band gap in r²SCAN itself, by our DFT code in the ground state: 2.42 eV, indirect, from a point near k = (0.32, 0.35, 0) to a point near k = (0.09, 0.5, 0)."]}, "run_times": {"this_calculation": ["VASP, LAK ground state and band-edge search (12 atoms, 75 k-points): 5.9 min on 16 vCPUs (AMD EPYC)."]}}